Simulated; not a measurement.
{"formula": "Sc3AuAl2", "space_group": "P4/mmm", "property": "optical response and colour of a metal", "method": {"name": "r²SCAN", "program": "dft", "known_error": "In our tests on 21 metals, its reflectance near 633 nm missed the measured one by 4 percentage points in the median, but by 19 to 28 in copper, TiN and AuAl₂, and in an earlier test by 38 in VN."}, "notes": ["The spectrum is that of independent particles, without local fields or spin–orbit coupling. The free electrons' damping isn't calculated, but taken as 0.1 eV. The transitions between bands are smeared by 0.1 eV, and their lifetimes, which would smooth peaks and dips, are left out.", "A reflectance is a flat surface's at normal incidence, and the colour is that of its mirror reflection in daylight. They and ε are means over polarisations. The film is free-standing and has that mean ε, and the sunlight is AM1.5G. The sphere is far smaller than the wavelength, and a value for a range is a mean over photon energy.", "The lowest plasmon is taken as the first energy at which ε₁ rises through zero with an ε₂ under 2, or under 5 if that zero is sharp. The strongest peak of energy loss can lie far higher. Over 8 eV ε₁ often grazes zero, so the plasmon can be many eV wide, and another zero could have counted. Its energy hasn't been tested against measurement."], "values": {"unscreened_plasma_energy_of_free_electrons_eV": 3.38, "least_unscreened_plasma_energy_over_polarisations_eV": 2.55, "polarisation_of_plasmon_and_onset": "across c", "lowest_plasmon_eV": 13.32, "interband_onset_eV": null, "reflectance_percent": {"450 nm": 49, "550 nm": 55, "633 nm": 57, "650 nm": 57}, "permittivity_at_633_nm": {"ε1": -2.3, "ε2": 21}, "interband_ε2": {"0.5 eV": 33, "0.75 eV": 36, "1 eV": 36, "1.25 eV": 29, "1.5 eV": 28, "2 eV": 21, "3 eV": 12, "5 eV": 6.8}, "plasmonic_quality_−ε1/ε2_at_633_nm": 0.11, "colour_CIELAB": {"L*": 79, "a*": 0, "b*": 6, "C*": 6}, "sunlight_absorbed_by_an_opaque_piece_percent": 43, "daylight_through_a_10_nm_film_percent": 25, "width_of_hyperbolic_range_eV": 0.0, "absorption_of_a_small_sphere_in_water_um2_per_um3": {"400 to 700 nm": 18, "700 to 1350 nm": 4.8}, "mean_interband_ε2_from_800_to_2500_nm": 32}, "structure": {"cell": {"a": 3.426, "c": 9.893}, "sites": [["Sc", "1a", 0, 0, 0], ["Sc", "2g", 0, 0, 0.336], ["Au", "1d", 0.5, 0.5, 0.5], ["Al", "2h", 0.5, 0.5, 0.1649]], "relaxed_in": "r²SCAN", "starting_structure": "a calculated one from the Alexandria database"}, "ground_state": {"method": "r²SCAN", "program": "dft", "energy_above_hull_meV_per_atom": 37, "magnetic_order": "none"}, "notes_on_the_results": {"notes": ["The free electrons' plasma energy is 3.38 eV (3.7 across c and 2.6 along c). The plasmon is given for light polarised across c, where the crystal conducts best. That polarisation's ε₁ first rises through zero at 0.85 eV, but with an ε₂ of 32 that is too damped to count as a plasmon. The lowest zero that is sharp, or has little loss, is the plasmon at 13.32 eV.", "Up to 8 eV, the mean ε₂ of the transitions between bands has a local peak of 11 at 5.9 eV. For light polarised across c, the ε₂ of the transitions between bands is already over 1 at 0.3 eV, the lowest energy that is looked at, so no onset is given. A clear window, in which it stays under 1 just above the plasmon, is looked for only where the plasmon lies under 5 eV.", "At 633 nm, depending on the polarisation, it reflects 55% across c and 61% along c, a contrast of 6 points.", "Between 0.5 and 5 eV, a small sphere of it in water absorbs with its most prominent peak at 4.76 eV, where its cross-section for each volume is 58 μm² per μm³ and ε is 0.18 + 6.6i for the polarisation that absorbs most. The sphere's plasmon needs ε₁ near −3.5 and a small ε₂.", "From 0.36 eV to 0.84 eV, ε₁ is negative for one polarisation and positive for another, and that is the widest of several such stretches. But to count as hyperbolic it has to be larger in size than ε₂ in both, and no such range is 0.05 eV wide. Within that stretch it comes nearest at 0.52 eV, where ε is −23 + 40i across c and 24 + 43i along c."]}, "run_times": {"this_property": ["r²SCAN single point with independent-particle optics (6 atoms, 486 k-points, 81 bands, k·p interpolation between the k-points): 54 s on 4 vCPUs (AMD EPYC)."]}}